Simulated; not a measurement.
{"formula": "Ba2CoPaO6", "space_group": "Fm-3m", "property": "Bader charges", "method": {"name": "r²SCAN+U (U = 2.3 eV on Co), with Bader's analysis of the density", "program": "our DFT code", "known_error": "In our tests on over 100 crystals, our DFT code's and VASP's mean charges of an element differed by 0.01 e in the median, and by about 0.3 e at most, in perchlorates, where our DFT code's match a calculation with all the electrons."}, "notes": ["A Bader charge is not an oxidation state: in a salt it's usually smaller, and in an alloy it also counts how the atoms share the space.", "Our own script averages the atoms' charges, and gives any maximum of the density on a bond between two like atoms of a non-metal or metalloid to those atoms.", "The values leave out spin–orbit coupling.", "The remaining notes are on the crystal's structure and ground state.", "Few compounds of Pa have been made, so a missing competing phase is likelier than usual.", "In a compound of low-spin Fe, Co or Ni without moments, the gap in r²SCAN+U can be too wide as well as too narrow."], "values": {"mean_charges_e": {"Ba": 1.57, "Co": 1.53, "Pa": 2.81, "O": -1.25}, "mean_basin_volumes_Å3": {"Ba": 21.6, "Co": 7.5, "Pa": 14.7, "O": 12.5}}, "structure": {"cell": {"a": 8.245}, "sites": [["Ba", "8c", 0.25, 0.25, 0.25], ["Co", "4a", 0, 0, 0], ["Pa", "4b", 0.5, 0.5, 0.5], ["O", "24e", 0.2375, 0, 0]], "relaxed_in": "r²SCAN+U (U = 2.3 eV on Co)", "starting_structure": "a calculated one from the Alexandria database"}, "ground_state": {"method": "r²SCAN+U", "program": "our DFT code", "energy_above_hull_meV_per_atom": 0, "magnetic_order": "none"}, "run_times": {"this_property": ["Our DFT code, r²SCAN+U single point with Bader charges (10 atoms, 7×7×7 k-mesh): 18 s on 4 vCPUs (Intel Xeon)."]}}